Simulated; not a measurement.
{"formula": "La2Ni2In", "space_group": "P4/mbm", "property": "plasma frequency and Fermi velocity", "method": {"name": "r²SCAN", "program": "The DFT code and BoltzTraP2 26.3.1", "known_error": "In our tests on 28 metals, its plasma frequencies missed the measured ones by 13% in the median and were mostly too high, most of all in the magnets Fe and FeSn, at 1.7 and 2.6 times the measured."}, "notes": ["BoltzTraP2 interpolated the bands from 1530 irreducible k-points. The sums over the Fermi surface are at 300 K, without spin–orbit coupling. The plasma frequency is Drude's, unscreened. All electrons are taken to have one mean free path λ, which isn't calculated. Correlations that make electrons heavier are left out.", "The remaining notes are on the crystal's structure and ground state.", "A real form can lie above another if it is made at high pressure or temperature. DFT can also misrank two forms, as r²SCAN puts rutile above anatase, and hcp Co above bcc."], "values": {"plasma_frequency_eV": 3.63, "rms_fermi_velocity_1e5_m_per_s": 4.05, "resistivity_times_mean_free_path_1e-16_ohm_m2": 15.9, "lowest_plasma_frequency_eV": 3.37, "highest_plasma_frequency_eV": 4.11, "resistivity_times_mean_free_path_along_best_axis_1e-16_ohm_m2": 13.1, "resistivity_times_mean_free_path_along_worst_axis_1e-16_ohm_m2": 17.9}, "structure": {"cell": {"a": 7.615, "c": 3.889}, "sites": [["La", "4g", 0.178, 0.678, 0], ["Ni", "4h", 0.3835, 0.8835, 0.5], ["In", "2b", 0, 0, 0.5]], "relaxed_in": "r²SCAN", "starting_structure": "a calculated one from the Materials Project"}, "ground_state": {"method": "r²SCAN", "program": "dft", "energy_above_hull_meV_per_atom": 16, "magnetic_order": "none"}, "notes_on_the_results": {"notes": ["The plasma frequency is 3.37 eV in the ab plane and 4.11 along c, with a root mean square of 3.63.", "The resistivity times λ is 17.9 × 10⁻¹⁶ Ω m² in the ab plane and 13.1 along c, with a harmonic mean of 15.9.", "The remaining notes are on the crystal's structure and ground state.", "The crystal lies 16 meV per atom above another structure of this formula, one built by analogy with a form of Sm₂Ni₂In, in space group Cmmm."]}, "run_times": {"this_property": ["r²SCAN single point with band energies (10 atoms, 192 k-points, bands at 48 k-points): 24 s on 4 vCPUs (AMD EPYC).", "r²SCAN single point with band energies, 9 runs (10 atoms, 192 k-points): from 14 s (bands at 105 k-points) to 31 s (bands at 765 k-points) on 16 vCPUs (AMD EPYC), summing to 3.1 min.", "BoltzTraP2, band interpolation and Boltzmann transport, 5 runs (10 atoms, 8 bands): from 3 s (48 irreducible k-points) to 19 s (1,530 irreducible k-points) on 4 vCPUs (AMD EPYC), summing to 34 s.", "Together these used 53 vCPU-minutes."]}}